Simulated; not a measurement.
{"formula": "Na2NiCrF7", "space_group": "Imma", "property": "magnetic ground state among collinear orders", "method": {"name": "r²SCAN+U (U = 2.4 eV on Ni and 1 eV on Cr)", "program": "dft", "known_error": "On oxides and halides with a U in our tests, it told rightly whether a magnet has a net moment or is an antiferromagnet in 158 of 184, missed measured ordered moments by 0.3 μB on average, and gave an order to 10 of 11 that really have none. Its competing phases and elements may have used one too. Put on one zero, their energies agreed within 0.13 meV per atom in nine of ten, but about one magnetic run in fifty ended in another state."}, "notes": ["The moments are spins alone, and a site's is that within a sphere whose radius is about 0.4 of its atom's shortest bond.", "A label such as F1 counts that element's sites, in the structure's order.", "In our tests on five chlorides and bromides, the gap in r²SCAN with a U was up to 1.5 eV too narrow. We have tested no fluoride, whose gap may be several eV too narrow."], "caution": "Some of these results are doubtful; see the notes after them.", "values": {"magnetic_order": "ferrimagnetic", "kind_of_order_is_decided_in_this_method": false, "net_moment_μB_per_formula_unit": 1.0, "magnetisation_T": 0.086, "site_moments_μB": {"Ni": -1.74, "Cr": 2.4, "F1": -0.06}, "list_of_orders": [{"order": "spins opposed in half of the Ni–Ni pairs at 3.58 Å and 3/4 of the Cr–Ni pairs at 3.63 Å", "energy_meV_per_magnetic_atom": -5.3}, {"order": "the ground state's order (spins opposed in none of the Ni–Ni pairs at 3.58 Å and all of the Cr–Ni pairs at 3.63 Å)", "energy_meV_per_magnetic_atom": -5.2}, {"order": "spins opposed in all of the Ni–Ni pairs at 3.58 Å, half of the Cr–Ni pairs at 3.63 Å and none of the Cr–Cr pairs at 5.11 Å", "energy_meV_per_magnetic_atom": -5.1}, {"order": "parallel spins", "energy_meV_per_magnetic_atom": 0}]}, "structure": {"cell": {"a": 7.161, "b": 10.209, "c": 7.404}, "sites": [["Na", "4a", 0, 0, 0], ["Na", "4c", 0.25, 0.25, 0.25], ["Ni", "4d", 0.25, 0.25, 0.75], ["Cr", "4b", 0, 0, 0.5], ["F", "4e", 0, 0.25, 0.8576], ["F", "8h", 0, 0.0899, 0.2708], ["F", "16j", 0.1989, 0.1156, 0.5615]], "relaxed_in": "r²SCAN+U (U = 2.4 eV on Ni and 1 eV on Cr)", "starting_structure": "a measured one from the Crystallography Open Database"}, "ground_state": {"method": "r²SCAN+U", "program": "dft", "energy_above_hull_meV_per_atom": 2}, "notes_on_the_results": {"notes": ["By their coarse meshes of k-points, the list's energies can be several meV off.", "The magnetic order is undecided, since the lowest states are too close to rank with confidence. One of them has a net moment of 3.0 μB per formula unit, and the values are for another. Spins are parallel out to 3.58 Å, and opposed in all of the Cr–Ni pairs at 3.63 Å and in none of the Cr–Cr pairs at 5.10 Å.", "This is the lowest state found from 12 collinear starts. The list's distances and energies, per Ni or Cr atom, are from rougher runs with fewer k-points, on the structure relaxed from parallel spins. With the two compared states relaxed and with the full k-points, this state lies 5.4 meV per Ni or Cr atom below parallel spins. The order that is lowest in the list ends 0.1 meV per Ni or Cr atom above this one. The list leaves out further states, from −5.1 up."]}}